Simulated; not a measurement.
{"formula": "Pt3In7", "space_group": "Im-3m", "property": "Seebeck coefficient against doping and temperature", "of": {"carriers": "holes"}, "method": {"name": "Boltzmann equation at a constant relaxation time, on r²SCAN's bands with spin–orbit coupling", "program": "The DFT code and BoltzTraP2 26.3.1", "known_error": "In our tests on six undoped semimetals at 300 K, it had the wrong sign in four, and missed the measured coefficients by 9 to 177 μV/K. In later tests with the DFT code on ScAs and WSi₂, whose bands overlap by over 1 eV, it had the right signs, and missed their small coefficients by up to 7 μV/K. Our only test on a doped crystal whose bands overlap by over 0.1 eV in r²SCAN was Cu₃SbSe₄, which is really a semiconductor, and there it missed measured coefficients by up to 340 μV/K."}, "notes": ["Each mass is that of one parabolic band with as many holes and the same conductivity or Seebeck coefficient. Those are of the holes alone, and count the undoped crystal's own among them.", "While one sign of carrier conducts, the coefficient depends on how the relaxation time changes with energy, and not on its length. The second set of values has scattering in proportion to the density of states, which in doped crystals missed measurements by more, nearly always falling short, and sometimes had the wrong sign. Among undoped semimetals it had the measured sign in CoSi, NbP, NbAs, TaAs and ScAs, but on r²SCAN's bands not in Fe₂VAl.", "Doping only moves the Fermi level in the static crystal's bands, which is crude at 10²¹ per cm³. Phonon drag and polarons are left out, and whether the crystal can be so doped or so heated isn't calculated."], "caution": "Some of these results are doubtful; see the notes after them.", "values": {"net_doping_per_cm3": [1e+18, 1e+19, 1e+20, 1e+21], "seebeck_coefficient_microvolt_per_K": {"300 K": [0, 0, 0, -5], "600 K": [-2, -2, -2, -6], "900 K": [-2, -2, -2, -6]}, "seebeck_coefficient_with_scattering_by_density_of_states_microvolt_per_K": {"300 K": [-6, -6, -6, -16], "600 K": [-16, -16, -17, -26], "900 K": [-22, -22, -23, -32]}, "conductivity_over_relaxation_time_1e18_per_ohm_m_s": {"300 K": [390, 390, 390, 380], "600 K": [390, 390, 390, 380], "900 K": [380, 380, 380, 380]}, "undoped_seebeck_coefficient_microvolt_per_K": {"300 K": 0, "600 K": -2, "900 K": -2}, "undoped_seebeck_coefficient_with_scattering_by_density_of_states_microvolt_per_K": {"300 K": -6, "600 K": -16, "900 K": -22}, "undoped_conductivity_over_relaxation_time_1e18_per_ohm_m_s": {"300 K": 390, "600 K": 390, "900 K": 380}, "undoped_carriers_of_each_sign_per_cm3": {"300 K": 2.1e+21, "600 K": 2.1e+21, "900 K": 2.1e+21}, "fermi_level_below_the_valence_band_top_eV": {"300 K": [1.2, 1.2, 1.21, 1.29], "600 K": [1.19, 1.19, 1.2, 1.28], "900 K": [1.19, 1.19, 1.2, 1.27]}, "conductivity_mass_in_electron_masses": {"300 K": [0.34, 0.34, 0.34, 0.36], "600 K": [0.35, 0.35, 0.35, 0.37], "900 K": [0.36, 0.36, 0.36, 0.39]}, "seebeck_mass_in_electron_masses": {"300 K": [0.85, 0.85, 0.84, 0.71], "600 K": [0.78, 0.78, 0.78, 0.75], "900 K": [0.75, 0.75, 0.76, 0.76]}, "highest_power_factor_over_relaxation_time_1e10_W_per_m_K2_s": {"300 K": 0.0092}, "doping_at_that_power_factor_per_cm3": {"300 K": 2e+20}, "seebeck_coefficient_at_that_power_factor_microvolt_per_K": {"300 K": 0}, "overlap_of_these_bands_eV": 1.75}, "structure": {"cell": {"a": 9.506}, "sites": [["Pt", "12e", 0.3455, 0, 0], ["In", "12d", 0.25, 0, 0.5], ["In", "16f", 0.1626, 0.1626, 0.1626]], "relaxed_in": "r²SCAN", "starting_structure": "a measured one from the Crystallography Open Database"}, "ground_state": {"method": "r²SCAN", "program": "dft", "energy_above_hull_meV_per_atom": 14, "magnetic_order": "none"}, "notes_on_the_results": {"notes": ["The undoped crystal's own electrons and holes change the coefficient by 10 μV/K or more up to 10²¹ per cm³ at 300 K, up to 10²¹ at 600 K and up to 10²¹ at 900 K, and the second set's often at heavier doping and lower temperature too. Those values, of which some even have their sign reversed, hang on the overlap, and on giving electrons and holes the same relaxation time. HSE06 gives these bands no gap.", "The bands have an overlap of 1.75 eV, against an overlap of 1.60 eV without spin–orbit coupling. A narrow gap or an overlap can change much with the method, and these results with it.", "Within 0.3 eV of their top, the valence bands have maxima at Γ (one valley) and at Γ (one valley, 0.17 eV lower).", "BoltzTraP2 interpolated the bands from 515 k-points that symmetry leaves distinct, and misses further points in and around the overlap by about 5 meV.", "If the real crystal has a gap, even HSE06 may leave it too narrow or closed, since the structure was relaxed without one, which can move the bonds that set it.", "The undoped values hang on the overlap, and the coefficient above all on the assumption that electrons and holes have the same relaxation time.", "The highest power factor is sought among the dopings of 10¹⁷ to 10²¹ per cm³ that give the coefficient the carriers' own sign, and leave the Fermi level within 0.5 eV of the overlap. At 600 and 900 K there is no such doping. At 300 K its coefficient is under 100 μV/K in size, so the carriers' own conduction of heat would leave a poor thermoelectric."]}, "run_times": {"this_property": ["r²SCAN+SOC single point with band energies, 6 runs (20 atoms, 5×5×5 k-mesh): from 19 s (bands at 10 k-points) to 2.2 min (bands at 130 k-points) on 16 vCPUs (AMD EPYC), summing to 9.3 min.", "BoltzTraP2, band interpolation and Boltzmann transport (20 atoms, 21 bands, 515 irreducible k-points): 9 s on 4 vCPUs (AMD EPYC).", "BoltzTraP2, band interpolation and search for valleys (20 atoms, 21 bands, 515 irreducible k-points): 6 s on 4 vCPUs (AMD EPYC).", "Together these used 2.5 vCPU-hours."]}}